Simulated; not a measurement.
{"formula": "MgPt3O6", "space_group": "Cmmm", "property": "point defect", "of": {"defect": "O vacancy", "site": ["O", "8p", 0.2129, 0.3727, 0]}, "method": {"name": "r²SCAN supercell at one k-point, searched from several starting structures in PBEsol, corrected for its size, and set against HSE06's band edges", "program": "VASP 6.6.1, with our DFT code for the band edges and the permittivity, and pydefect 0.10.1 for the correction", "known_error": "Seven anion vacancies' levels were 0.6 eV from measured ones on average; formation energies were 0.5 eV off for Schottky and Frenkel pairs, nearly all in halides, and a like calculation of neutral oxygen vacancies was 0.8 eV off."}, "caution": "Some of these results are doubtful; see the notes after them.", "structure": {"cell": {"a": 7.094, "b": 9.909, "c": 3.187}, "sites": [["Mg", "2a", 0, 0, 0], ["Pt", "2b", 0.5, 0, 0], ["Pt", "4f", 0.25, 0.25, 0.5], ["O", "4j", 0, 0.1482, 0.5], ["O", "8p", 0.2129, 0.3727, 0]], "relaxed_in": "r²SCAN", "starting_structure": "a calculated one from the Materials Project"}, "values": {"host_band_gap_eV": 1.33, "stable_charges": [0, -1], "transition_levels": [{"charges": "0/-1", "above_valence_band_eV": 0.54, "below_conduction_band_eV": 0.79}], "formation_energy_with_fermi_level_at_valence_band_top_eV": {"0": 1.31, "-1": 1.85}, "formation_energy_with_fermi_level_in_mid_gap_eV": 1.18, "growth_for_these_energies": {"chemical_potentials_from_elements_at_0_K_eV": {"O": -1.08}, "in_equilibrium_with": ["elemental Pt", "solid Mg₆PtO₈ from our own calculations"]}, "unpaired_electrons": {"0": 0, "-1": 1}, "capture_of_a_carrier": {"charge_before": 0, "captures": "electron", "zero_phonon_line_eV": 0.79, "relaxation_energy_eV": 0.18, "mean_phonon_energy_meV": 45, "huang_rhys_factor": 4.1, "classical_barrier_to_nonradiative_capture_eV": 0.51, "emission_peak_if_radiative_eV": 0.61, "emission_width_at_300_K_eV": 0.25}}, "ground_state": {"method": "r²SCAN", "program": "our DFT code", "energy_above_hull_meV_per_atom": 0, "magnetic_order": "none"}, "notes_on_the_results": {"notes": ["Charges from +2 to −4 were calculated, in a supercell of 80 atoms whose images lie 9.5 Å apart. There, at one k-point, VASP relaxed 20 defect structures with PBEsol, and then, with r²SCAN, the best at each charge that the defect held. A relaxation stops, often at its first step in the second functional, once it is predicted to gain under 4 meV more in the first or 8 meV in the second, and that gain is counted. One that runs out of steps may have up to 50 meV left. The size correction (after Kumagai and Oba) uses a static permittivity of 12.2 to 18.6 by axis. Of two sites it is on the one that is lowest at a charge of 0, by 0.84 eV in PBEsol. Its other charges were started only there, and on another site its levels may differ.", "Aligned by the mean electrostatic potential, HSE06's valence-band top lies 0.43 eV below r²SCAN's, and its conduction-band bottom 0.41 eV above r²SCAN's, whose gap is 0.49 eV with the supercell's settings. These values leave out spin–orbit coupling, which narrows the ground state's gap by 0.04 eV. Unless it is said below, a deep level stays put while those edges move, so its depth changes by that edge's shift.", "At a charge of 0, its 3 nearest Pt (at first 1.97 to 2.02 Å away) move by 0.1 to 0.4 Å inwards, and its nearest Mg (at first 2.40 Å away) moves about 0.15 Å outwards. At a charge of −1, with one unpaired electron and 55% of the atoms' spin on two Pt, its 3 nearest Pt (at first 1.97 to 2.02 Å away) move about 0.2 Å inwards, and its nearest Mg (at first 2.40 Å away) moves about 0.15 Å outwards.", "By these energies the crystal can't form from O₂ at 1000 K and 1 bar (−1.10 eV for O), so the growth that needs the least of that gas is taken, whether or not it is the best.", "At a charge of 0 the defect can capture an electron from the conduction-band bottom, which frees 0.79 eV. The atoms then move, by 1.4 amu^½ Å in mass-weighted distance, and give 0.18 eV to phonons, so the emission peaks at 0.61 eV. Of that relaxation, 0.04 eV is the correction for the cell's size, mostly for the ions' polarisation beyond it. The motion and its forces are only those within the cell. By the forces that set off that motion, the phonons' mean energy is 45 meV, and so the Huang–Rhys factor is 4.1. That makes the band 0.21 eV wide at half its height in the cold, and 0.25 eV at 300 K. The two states' parabolas cross 0.51 eV up, which is the classical barrier to capture without light. Any error in HSE06's gap passes into these energies. Stiff modes rule the phonons' mean energy, so the Huang–Rhys factor is a lower bound. In our tests in GaN, this method's emission peaks were 0.15 to 0.9 eV too low.", "These numbers aren't settled, and are only for information. With the Fermi level at the valence-band top, the formation energy came out at 3.79 eV at a charge of −2 and 4.72 eV at −3.", "The remaining notes are on the crystal's structure and ground state.", "In our tests on compounds of Rh, Ir, Pd, Pt or Au with oxygen or a halogen, so narrow a gap in r²SCAN was typically 45 to 65% narrower than HSE06's, which may itself be too wide."]}, "run_times": {"this_property": ["Our DFT code, r²SCAN single point (10 atoms, 105 k-points): 5 s on 4 vCPUs (Intel Xeon).", "Our DFT code, HSE06 single point with band energies (10 atoms, 150 k-points, bands at 5 k-points): 49 s on 16 vCPUs (Intel Xeon).", "Our DFT code, r²SCAN single point with band energies (10 atoms, 150 k-points, bands at 4 k-points): 10 s on 4 vCPUs (Intel Xeon).", "Our DFT code, r²SCAN DFPT Γ-point phonons, permittivity and Born charges with their ground state (10 atoms, 336 k-points, 1,344-point k-mesh for the field's response in a reduced basis): 13 min on 16 vCPUs (Intel Xeon).", "pydefect, finite-size charge corrections, 21 runs: 2 to 4 s each on 4 vCPUs (AMD EPYC), summing to 57 s.", "Its runs, timed or not, include those on the perfect crystal, and any on an element, but not those behind its hull of competing phases."]}}